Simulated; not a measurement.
{"formula": "Cr3FeRh4", "space_group": "I4/mmm", "property": "magnetic moments under pressure", "method": {"name": "r²SCAN, from cells of slightly less and more volume with the shape and atoms relaxed, at 0 K", "program": "dft", "known_error": "In our tests of r²SCAN on three strongly magnetic metals, the net moment's fall with pressure was within 12% of the measured one in two of them, but three times too small in YFe₂, and in 29 crystals whose d ln m/d ln V was 1 or more, another meta-GGA found no magnetic order in half, and typically differed by a factor of two in the rest."}, "notes": ["r²SCAN can give V, Cr or Mn moments that are too large, or that the real metal lacks, and may then make it far too soft. In one test, on ten metals in which a third or more of the atoms were of those elements and had at least 1 μB, three bulk moduli were 24 to 43% below the measured ones, and the rest within 18%.", "The remaining notes are on the crystal's structure and ground state.", "r²SCAN puts the magnetic metals Cr, Fe and Co too low in energy beside many of their compounds, so one that has been made can seem unstable, most of all where that element is among its competing phases.", "r²SCAN can give a metal moments that are too large, or that the real one lacks, and can choose the wrong order.", "r²SCAN's large moments on Cr made several metals' volumes over 5% too large in our tests."], "values": {"log_moment_slope_with_log_volume": 1.13, "hydrostatic_bulk_modulus_GPa": 190}, "structure": {"cell": {"a": 3.842, "c": 14.54}, "sites": [["Cr", "2a", 0, 0, 0], ["Cr", "4e", 0, 0, 0.2519], ["Fe", "2b", 0, 0, 0.5], ["Rh", "8g", 0, 0.5, 0.1231]], "relaxed_in": "r²SCAN", "starting_structure": "a calculated one from the Alexandria database"}, "ground_state": {"method": "r²SCAN", "program": "dft", "energy_above_hull_meV_per_atom": 7, "magnetic_order": "antiferromagnetic"}, "notes_on_the_results": {"notes": ["With 2% less and more volume (steps of 0.02 in ln V), and the shape and atoms relaxed, in the same magnetic order, the pressure changes by +3.99 and −3.62 GPa, which is a bulk modulus of 190 GPa. Each 1% of volume changes a by 0.37% and c by 0.26%.", "The integral of the spin density's size, which is 1.72 μB per atom, changes by −2.28% when squeezed and by +2.24% when stretched, so d ln m/d ln V is 1.13."]}, "run_times": {"this_property": ["r²SCAN relaxation in a fixed cell, 7 runs (16 atoms, 400 k-points, spin-polarised): from 18 s to 53 s (both of those: 3 steps) on 16 vCPUs (AMD EPYC), summing to 3.2 min."]}}